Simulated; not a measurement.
{"formula": "PdCuZn", "space_group": "I4mm", "property": "relaxed structure and formation energy", "method": {"name": "r²SCAN", "program": "dft", "known_error": "On alloys and other crystals with few anions or none in our tests, it missed measured formation enthalpies by 0.05 eV per atom and volumes by 1.5% on average. Its competing phases and elements may have used any of our builds. Put on one zero, their energies agreed within 0.13 meV per atom in nine of ten, but about one magnetic run in fifty ended in another state."}, "notes": ["A learned potential took the relaxation's first steps, and DFT finished it. No distortion of lower symmetry was looked for, except any that an order of spins or orbitals brings, so the crystal may be unstable against one.", "The hull is built from a list of measured and predicted phases of these elements, in the same method. Most of those were relaxed by a learned potential and then loosely by DFT, which in a few left the potential's cell as it was.", "In our tests the cohesive energies of 22 transition metals missed by 0.4 eV per atom on average, and a compound carries its elements' errors in proportion.", "The states at the Fermi level are averaged over about 0.1 eV.", "The formation energy is relative to fcc Pd (ferromagnetic in r²SCAN, unlike the real metal; the moments lower that metal by about 10 meV per Pd atom), fcc Cu and hcp Zn.", "Our list of phases has no other structure of this formula, so none was compared."], "structure": {"cell": {"a": 2.946, "c": 9.105}, "sites": [["Pd", "2a", 0, 0, 0], ["Cu", "2a", 0, 0, 0.3242], ["Zn", "2a", 0, 0, 0.6712]], "relaxed_in": "r²SCAN", "before_relaxation": {"source": "a calculated one from the Alexandria database", "space_group": "I4mm", "cell": {"a": 2.966, "c": 9.372}, "sites": [["Pd", "2a", 0, 0, 0], ["Cu", "2a", 0, 0, 0.3252], ["Zn", "2a", 0, 0, 0.6702]]}}, "values": {"formation_energy_eV_per_atom": -0.295, "energy_above_hull_meV_per_atom": 102, "cohesive_energy_eV_per_atom": 3.45, "band_gap_eV": 0.0, "states_at_fermi_level_per_eV_per_atom": 0.36, "unenhanced_sommerfeld_coefficient_mJ_per_K2_per_mol_of_atoms": 0.85, "density_g_per_cm3": 9.89, "volume_Å3_per_atom": 13.17, "magnetic_order": "none", "dimensions_of_bonding": 3, "is_polar": true, "nearest_neighbours_Å": {"Cu–Zn": 2.51, "Pd–Zn": 2.6}, "neighbours": {"Pd": "5 Zn (4 at 2.60 and 1 at 2.99 Å), 5 Cu (4 at 2.63 and 1 at 2.95 Å) and 4 Pd at 2.95 Å", "Cu": "4 Zn at 2.51 Å, 5 Pd (4 at 2.63 and 1 at 2.95 Å) and 4 Cu at 2.95 Å", "Zn": "4 Cu at 2.51 Å, 5 Pd (4 at 2.60 and 1 at 2.99 Å) and 4 Zn at 2.95 Å"}, "lowest_mixture_of_other_formulas": [{"formula": "PdZn", "space_group": "P4/mmm", "share_of_atoms": 0.667, "formation_energy_eV_per_atom": -0.596, "structure_is_from": "the Materials Project"}, {"formula": "Cu", "share_of_atoms": 0.333}], "energy_above_that_mixture_meV_per_atom": 102}, "notes_on_the_results": {"notes": ["No lower state came from starting with parallel spins."]}, "run_times": {"relaxation_and_ground_state": ["The learned potential PET-MAD, first guess at the structure, which DFT may not use (3 atoms): 13 s on 4 vCPUs (Intel Xeon).", "r²SCAN single point, 4 runs (3 atoms): from 6 s (243 k-points, spin-polarised) to 10 s (800 k-points, spin-polarised, light settings) on 4 vCPUs, summing to 31 s.", "r²SCAN relaxation (3 atoms, 972 k-points, 8 steps): 28 s on 4 vCPUs (Intel Xeon).", "r²SCAN relaxation (3 atoms, 6,561 k-points, 6 steps): 15 s on 16 vCPUs (AMD EPYC).", "r²SCAN single point with band energies (3 atoms, 1,125 k-points, bands at 544 k-points): 16 s on 4 vCPUs (AMD EPYC).", "Together these used 9.9 vCPU-minutes."]}}